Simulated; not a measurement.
{"formula": "Cs2CdSn3Se8", "space_group": "P2_12_12_1", "property": "point defect", "of": {"defect": "Sn vacancy", "site": ["Sn", "4a", 0.2393, 0.4433, 0.3231]}, "method": {"name": "HSE06 supercell at one k-point, with the atoms held where r²SCAN+rVV10 left them after a search in PBEsol, and corrected for its size", "program": "VASP 6.6.1, with our DFT code for the band gap and the permittivities, and pydefect 0.10.1 for the correction", "known_error": "This sort of defect wasn't checked systematically, but donors' levels deeper than 0.1 eV were 0.3 eV from measured ones on average, and anion vacancies' 0.5 eV; it binds localised holes less deeply than our study in r²SCAN, by up to 2 eV in the widest gaps."}, "notes": ["Charges from +2 to −4 were calculated, in a supercell of 112 atoms whose images lie 15.0 Å apart. There, at one mean-value k-point, away from Γ, VASP relaxed 59 defect structures with PBEsol, and then, with r²SCAN+rVV10, the best at each charge that the defect held. A relaxation stops, often at its first step in the second functional, once it is predicted to gain under 4 meV more in the first or 8 meV in the second, and that gain is counted. One that runs out of steps may have up to 50 meV left. The size correction (after Kumagai and Oba) uses a static permittivity taken as 7.8 to 11.7 by axis. In our DFT code's perturbation theory with r²SCAN a polar vibration is too near zero in frequency to fix the permittivity, and that vibration is taken as real and very soft. Of three sites it is on the one that is lowest at a charge of −4, by 0.24 and 0.40 eV in PBEsol. Its other charges were started only there, and on another site its levels may differ.", "At a charge of −2 or above, the vacancy's holes can bond the anions around it in many ways. So further starting structures brought those anions together, or moved one towards the empty site. The most promising new structures, if any, were also relaxed in r²SCAN+rVV10, and count where it finds them clearly lower. A still lower one isn't ruled out.", "Only the nearest neighbours are listed, so longer bonds may be left out.", "The remaining notes are on the crystal's structure and ground state.", "The gap in r²SCAN+rVV10 is typically 20 to 30% too narrow, by our tests."], "caution": "Some of these results are doubtful; see the notes after them.", "values": {"host_band_gap_eV": 2.02, "stable_charges": [2, 0, -2], "further_charges_may_be_stable": true, "transition_levels": [{"charges": "+2/0", "above_valence_band_eV": 1.1, "below_conduction_band_eV": 0.92}, {"charges": "0/-2", "above_valence_band_eV": 1.69, "below_conduction_band_eV": 0.32}]}, "structure": {"cell": {"a": 7.962, "b": 12.67, "c": 18.559}, "sites": [["Cs", "4a", 0.2442, 0.1844, 0.1565], ["Cs", "4a", 0.249, 0.8787, 0.0499], ["Cd", "4a", 0.0169, 0.9978, 0.3461], ["Sn", "4a", 0.0077, 0.479, 0.6535], ["Sn", "4a", 0.2341, 0.4258, 0.9847], ["Sn", "4a", 0.2393, 0.4433, 0.3231], ["Se", "4a", 0.0088, 0.1163, 0.9499], ["Se", "4a", 0.0151, 0.107, 0.7376], ["Se", "4a", 0.0253, 0.8751, 0.2298], ["Se", "4a", 0.0337, 0.8682, 0.4587], ["Se", "4a", 0.2358, 0.6323, 0.1588], ["Se", "4a", 0.2352, 0.6239, 0.9542], ["Se", "4a", 0.2411, 0.8596, 0.8506], ["Se", "4a", 0.2411, 0.6418, 0.3546]], "relaxed_in": "r²SCAN+rVV10", "starting_structure": "a measured one from the Crystallography Open Database"}, "ground_state": {"method": "r²SCAN+rVV10", "program": "our DFT code", "energy_above_hull_meV_per_atom": 0, "magnetic_order": "none"}, "notes_on_the_results": {"notes": ["VASP then ran HSE06 on six of the defect's structures and on the perfect cell, with the atoms held. Those are the states that were stable in r²SCAN or might become so, and the hybrid hasn't tested any other charge. The valence-band top is the perfect cell's highest level, moved by r²SCAN's step from its k-point to the true top, and the gap of 2.0 eV is HSE06's by our DFT code. These values leave out spin–orbit coupling, which narrows the ground state's gap by 0.08 eV.", "As the Fermi level rises through the gap, the defect's charge goes from +2 to 0, then −2. (+2/0) lies 1.10 eV above the valence-band top and 0.92 eV below the conduction-band bottom. It takes more than one electron at once, but there the charge +1 lies 0.03 eV higher, so near that a negative U isn't shown. (0/−2) lies 1.69 eV above the valence-band top and 0.32 eV below the conduction-band bottom. It takes more than one electron at once (negative U), and there the charge −1 lies 0.24 eV higher.", "Counting from the valence-band top, the study from r²SCAN+rVV10's energies, in the same gap, has (+2/+1) at 0.95 eV; (+1/0) at 0.96 eV; (0/−1) unsettled at 1.50 eV; (−1/−2) at 1.70 eV. That study's energy at a charge of −1 isn't plain r²SCAN's, whose self-interaction tends to spread a carrier. The trapped hole's energy is taken from its orbital, as calculated in the same structure without that carrier.", "At a charge of −2, one Se atom nearby moves 1.3 Å towards the site, and then has 1 Se at 2.40 Å and 1 Cd at 2.63 Å. At a charge of 0, one Se atom nearby moves 2.4 Å, into the empty site, and then has 2 Se at 2.36 to 2.39 Å, and 5 atoms have between them formed 3 Se–Se bonds of 2.36 to 2.51 Å. At a charge of +2, one Se atom nearby moves 2.5 Å, into the empty site, and then has 2 Se at 2.37 Å, and 5 atoms have between them formed 3 Se–Se bonds of 2.37 to 2.44 Å.", "With self-interaction taken out, the study in r²SCAN traps a hole 1.70 eV from the valence-band top, at a charge of −1. Methods can differ by half an eV or more on such a carrier, even on one structure.", "The study in r²SCAN has these doubts, which the hybrid hasn't tested. With the Fermi level at the conduction-band bottom, Cd on Sn's site and a distant vacancy of Cd together cost 0.7 eV less, so there this vacancy may turn into such a pair."]}, "run_times": {"this_property": ["Our DFT code, r²SCAN single point, 2 runs (56 atoms): 22 s (6 k-points) and 2.6 min (24 k-points) on 16 vCPUs.", "Our DFT code, r²SCAN single point with band energies, 3 runs (56 atoms, 6 k-points): from 2.4 min (bands at 27 k-points) to 6.4 min (bands at 14 k-points) on 16 vCPUs (Intel Xeon), summing to 13 min.", "Our DFT code, HSE06 single point with band energies (56 atoms, 4 k-points, bands at 1 k-point): 24 min on 32 vCPUs (Intel Xeon).", "Our DFT code, r²SCAN single point with band energies (56 atoms, 18 k-points, bands at 4 k-points): 55 s on 16 vCPUs (AMD EPYC).", "Our DFT code, r²SCAN DFPT Γ-point phonons, permittivity and Born charges with their ground state (56 atoms, 12 k-points, 24-point k-mesh for the density and further k-points of its own for the field's response): 31 min on 16 vCPUs (AMD EPYC).", "pydefect, finite-size charge corrections, 67 runs: 2 to 5 s each on 4 vCPUs, summing to 2.7 min.", "Its runs, timed or not, include those on the perfect crystal, and the semilocal search for the defect's structures."]}}